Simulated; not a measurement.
{"formula": "LaCuOSe", "space_group": "P4/nmm", "property": "relaxed structure and ground state", "method": {"name": "r²SCAN", "program": "dft", "in_general": "The crystal is relaxed with density functional theory in a plane-wave PAW code, using r²SCAN, a meta-GGA functional, with spin. DFT starts from a learned potential's guess (PET-MAD or PET-OMat) where that lies near the starting structure, and from the starting structure too where the guess goes far. A few collinear magnetic orders are tried wherever a moment survives, and the relaxation keeps the starting symmetry unless such an order lowers it. All this is at 0 K, for perfectly ordered crystals, without zero-point energy, spin–orbit coupling, a Hubbard U or long-range dispersion forces."}, "structure": {"origin_choice": 2, "cell": {"a": 4.057, "c": 8.815}, "sites": [["La", "2c", 0.25, 0.25, 0.3596], ["Cu", "2a", 0.75, 0.25, 0], ["O", "2b", 0.75, 0.25, 0.5], ["Se", "2c", 0.25, 0.25, 0.8331]], "relaxed_in": "r²SCAN", "starting_structure": "a measured one from the Crystallography Open Database", "before_relaxation": {"space_group": "P4/nmm", "origin_choice": 2, "cell": {"a": 4.067, "c": 8.798}, "sites": [["La", "2c", 0.25, 0.25, 0.3602], ["Cu", "2a", 0.75, 0.25, 0], ["O", "2b", 0.75, 0.25, 0.5], ["Se", "2c", 0.25, 0.25, 0.8302]]}}, "values": {"volume_Å3_per_atom": 18.14, "density_g_per_cm3": 6.81, "formation_energy_eV_per_atom": -2.223, "cohesive_energy_eV_per_atom": 5.52, "band_gap_eV": 1.84, "least_direct_gap_eV": 1.84, "magnetic_order": "none"}, "measured": ["Measured at an unlisted temperature: a = 4.067 Å and c = 8.798 Å (Ueda and Hosono, Thin Solid Films 411, 115, 2002; COD 1532344). The relaxed volume is 0.3% smaller. In the measured cell, the relaxed fractional coordinates put every atom within 0.03 Å of its measured place."], "notes_on_the_results": {"notes": ["Relaxed LaCuOSe: space group P4/nmm, 8 atoms in the primitive cell, 18.14 Å³ per atom, 6.81 g/cm³", "Neighbours: La has 4 O at 2.38 Å and 4 Se at 3.33 Å. Cu has 4 Se at 2.51 Å and 4 Cu at 2.87 Å [CuSe₄ tetrahedron]. O has 4 La at 2.38 Å. Se has 4 Cu at 2.51 Å and 4 La at 3.33 Å. The shortest La–Cu distance is 3.76 Å and La–La 3.79 Å.", "Formation energy: −2.223 eV per atom, from double hcp La (space group P6_3/mmc), fcc Cu (space group Fm-3m), O₂ molecules and trigonal Se (space group P3_121).", "Magnetism: no moments survive from a start with parallel spins.", "Band gap (r²SCAN): 1.84 eV, direct, at Γ."]}, "run_times": {"this_calculation": ["r²SCAN single point, 2 runs (8 atoms): 7 s (64 k-points, spin-polarised) and 8 s (294 k-points) on 4 vCPUs (AMD EPYC).", "r²SCAN relaxation (8 atoms, 64 k-points, 5 steps): 7 s on 4 vCPUs (AMD EPYC).", "r²SCAN single point with band energies, 2 runs (8 atoms, 64 k-points): 5 s (bands at 3 k-points) and 16 s (bands at 63 k-points) on 4 vCPUs.", "Together these used 2.9 vCPU-minutes."]}}